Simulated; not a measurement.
{"formula": "ScTaO4", "space_group": "P2/c", "property": "spin–orbit splittings at the band edges", "method": {"name": "r²SCAN with spin–orbit coupling", "program": "dft", "known_error": "In our tests on 11 semiconductors with no atom heavier than tellurium, r²SCAN's split-off energies were typically 5% under the measured ones (in Carrier and Wei, arXiv:cond-mat/0403409), while its gaps are usually too narrow, and its spin splittings have had only one test against measurement (Sakano et al., arXiv:1205.3005)."}, "notes": ["The bands, and so the gap, were made self-consistent with spin–orbit coupling, with no atom moved.", "The crystal has an inversion, which with time reversal keeps every level twofold, so no band's spins are split.", "Coordinates of k are in the reciprocal axes of the conventional cell.", "The remaining notes are on the crystal's structure and ground state.", "In a wide-gap oxide of Ti, V, Nb, Ta, Mo or W, the gap in r²SCAN is typically 0 to 15% below the measured edge of absorption, by our tests."], "caution": "The crystal's structure or ground state is in some doubt; see the notes after the results.", "values": {"r²SCAN_gap_without_the_coupling_eV": 4.66, "r²SCAN_gap_with_the_coupling_eV": 4.65, "valence_top_at": "near k = (0.1, 0, −0.03)", "conduction_bottom_at": "near k = (0, 0.05, 0)", "valence_spin_splitting_meV": 0, "valence_spin_splitting_coefficient_α_eV_Å": 0, "conduction_spin_splitting_meV": 0, "conduction_spin_splitting_coefficient_α_eV_Å": 0}, "structure": {"cell": {"a": 4.807, "b": 5.69, "c": 5.11, "beta": 91.42}, "sites": [["Sc", "2e", 0, 0.1771, 0.25], ["Ta", "2f", 0.5, 0.6778, 0.25], ["O", "4g", 0.2358, 0.1159, 0.5944], ["O", "4g", 0.2824, 0.3932, 0.0646]], "relaxed_in": "r²SCAN", "starting_structure": "a calculated one from the Materials Project"}, "ground_state": {"method": "r²SCAN", "program": "dft", "energy_above_hull_meV_per_atom": 0, "magnetic_order": "none"}, "notes_on_the_results": {"notes": ["Without the coupling, neither edge is a threefold level that lies clear of the other bands, so no split-off energy is given.", "The remaining notes are on the crystal's structure and ground state.", "Learned potentials relaxed some other structures of this formula and put them higher, and DFT didn't calculate them, so one may still be lower."]}, "run_times": {"this_property": ["r²SCAN+SOC single point with band energies (12 atoms, 72 k-points, with a search for the band edges): 3.2 min on 16 vCPUs (Intel Xeon)."]}}